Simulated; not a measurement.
{"formula": "BaHgSe2", "space_group": "Pmc2_1", "property": "point defect", "of": {"defect": "Ba on Hg's site", "site": ["Hg", "2b", 0.5, 0.1433, 0.5066]}, "method": {"name": "r²SCAN+rVV10 supercell at one k-point, searched from several starting structures in PBEsol, corrected for its size, and set against HSE06's band edges", "program": "VASP 6.6.1, with our DFT code for the band edges and the permittivity, and pydefect 0.10.1 for the correction", "known_error": "This sort of defect wasn't checked systematically, but donors' levels deeper than 0.1 eV were 0.4 eV from measured ones on average, and anion vacancies' 0.6 eV, and localised holes were up to 0.8 eV too deep; formation energies were 0.5 eV off for Schottky and Frenkel pairs, nearly all in halides, and a like calculation of neutral oxygen vacancies was 0.8 eV off."}, "notes": ["Charges from +2 to −2 were calculated, in a supercell of 64 atoms whose images lie 11.6 Å apart. There, at one mean-value k-point, away from Γ, VASP relaxed 19 defect structures with PBEsol, and then, with r²SCAN+rVV10, the best at each charge that the defect held. A relaxation stops, often at its first step in the second functional, once it is predicted to gain under 4 meV more in the first or 8 meV in the second, and that gain is counted. One that runs out of steps may have up to 50 meV left. The size correction (after Kumagai and Oba) uses a static permittivity of 13.6 to 16.4 by axis. Of two sites it is on the one that is lowest at a charge of 0, by 0.27 eV in PBEsol. Its other charges were started only there, and on another site its levels may differ.", "The remaining notes are on the crystal's structure and ground state.", "Without spin–orbit coupling, a narrow gap in r²SCAN+rVV10 of a compound of Sb, Te, Hg or Tl can be too wide as well as too narrow."], "caution": "Some of these results are doubtful; see the notes after them.", "structure": {"cell": {"a": 4.374, "b": 14.906, "c": 7.608}, "sites": [["Ba", "2a", 0, 0.1012, 0], ["Ba", "2a", 0, 0.3916, 0.3201], ["Hg", "2b", 0.5, 0.1433, 0.5066], ["Hg", "2b", 0.5, 0.3515, 0.8395], ["Se", "2a", 0, 0.2263, 0.621], ["Se", "2b", 0.5, 0.0164, 0.2755], ["Se", "2b", 0.5, 0.2603, 0.1116], ["Se", "2b", 0.5, 0.4701, 0.6113]], "relaxed_in": "r²SCAN+rVV10", "starting_structure": "a measured one from the Crystallography Open Database"}, "values": {"host_band_gap_eV": 1.56, "stable_charges": [1, 0], "transition_levels": [{"charges": "+1/0", "above_valence_band_eV": 0.35, "below_conduction_band_eV": 1.22, "kind": "hole localised at the defect"}], "formation_energy_with_fermi_level_at_valence_band_top_eV": {"+2": 1.35, "+1": 0.94, "0": 1.29, "-2": 5.0}, "formation_energy_with_fermi_level_in_mid_gap_eV": 1.29, "growth_for_these_energies": {"favours_the_defect": "most", "chemical_potentials_from_elements_at_0_K_eV": {"Ba": -4.65, "Hg": -0.45}, "in_equilibrium_with": ["solid Ba₂HgSe₃ (structure by analogy)"]}, "opposite_growth": {"chemical_potentials_from_elements_at_0_K_eV": {"Ba": -4.44, "Hg": 0.0}, "in_equilibrium_with": ["solid HgSe from the Materials Project"], "adds_to_formation_energy_eV": 0.24}, "unpaired_electrons": {"+1": 1, "0": 0}, "capture_of_a_carrier": {"charge_before": 1, "captures": "electron", "zero_phonon_line_eV": 1.22, "relaxation_energy_eV": 0.58, "mean_phonon_energy_meV": 16, "huang_rhys_factor": 37.1, "classical_barrier_to_nonradiative_capture_eV": 0.17, "emission_peak_if_radiative_eV": 0.63, "emission_width_at_300_K_eV": 0.41}}, "ground_state": {"method": "r²SCAN+rVV10", "program": "our DFT code", "energy_above_hull_meV_per_atom": 0, "magnetic_order": "none"}, "notes_on_the_results": {"notes": ["Aligned by the mean electrostatic potential, HSE06's valence-band top lies 0.25 eV below r²SCAN+rVV10's, and its conduction-band bottom 0.16 eV above r²SCAN+rVV10's, whose gap is 1.15 eV with the supercell's settings. These values leave out spin–orbit coupling, which narrows the ground state's gap by 0.08 eV. Unless it is said below, a deep level stays put while those edges move, so its depth changes by that edge's shift.", "At the level (+1/0) the hole is localised on a pair of Se that were 3.77 Å apart. Its energy is taken from the orbital that it empties, in the distorted cell with that orbital filled, since r²SCAN would spread it out, and moves with the valence-band top from r²SCAN to HSE06. No negative state was found to be stable in the gap (though the crossing (0/−2) lies only 0.29 eV inside the conduction band).", "At a charge of 0, it has 5 Se at 3.00 to 3.24 Å, where Hg had 4 Se at 2.58 to 3.14 Å. At a charge of +1 the defect has the localised hole. It is shared by two Se, which close from 3.77 to 3.28 Å and hold 36% of its orbital each.", "At a charge of +2 it or the atoms near it can rearrange, but the best such structure that was found misses being stable by 0.41 eV where it comes nearest: it has 5 Se at 3.03 to 3.13 Å, where Hg had 4 Se at 2.58 to 3.14 Å, and lies 0.8 Å off the site, and one Se atom has moved 1.0 Å towards the defect's site, and two Se have formed a bond of 2.48 Å.", "At a charge of +1 the defect can capture an electron from the conduction-band bottom, which frees 1.22 eV. The atoms then move, by 7.4 amu^½ Å in mass-weighted distance, and give 0.58 eV to phonons, so the emission peaks at 0.63 eV. Of that relaxation, 0.10 eV is the correction for the cell's size, mostly for the ions' polarisation beyond it. The motion and its forces are only those within the cell. By the forces that set off that motion, the phonons' mean energy is 16 meV, and so the Huang–Rhys factor is 37. That makes the band 0.23 eV wide at half its height in the cold, and 0.41 eV at 300 K. The two states' parabolas cross 0.17 eV up, which is the classical barrier to capture without light. Any error in HSE06's gap passes into these energies. Stiff modes rule the phonons' mean energy, so the Huang–Rhys factor is a lower bound. In our tests in GaN, this method's emission peaks were 0.15 to 0.9 eV too low.", "At a charge of −2, where it isn't stable, the last carriers may be the band's own, which only so small a cell holds near the defect. An electron that might trap itself beside it wasn't sought. Only the nearest neighbours are listed, so longer bonds may be left out."]}, "run_times": {"this_property": ["Our DFT code, r²SCAN single point, 2 runs (16 atoms): 19 s (24 k-points) and 53 s (80 k-points) on 4 vCPUs (AMD EPYC).", "Our DFT code, r²SCAN single point with band energies (16 atoms, 24 k-points, bands at 44 k-points): 22 s on 16 vCPUs (Intel Xeon).", "Our DFT code, r²SCAN single point with band energies, 2 runs (16 atoms, 24 k-points): 22 s (bands at 7 k-points) and 26 s (bands at 8 k-points) on 4 vCPUs (AMD EPYC).", "Our DFT code, HSE06 single point with band energies (16 atoms, 30 k-points, bands at 2 k-points): 3.6 min on 32 vCPUs (Intel Xeon).", "Our DFT code, r²SCAN single point with band energies (16 atoms, 40 k-points, bands at 4 k-points): 28 s on 4 vCPUs (AMD EPYC).", "Our DFT code, r²SCAN DFPT Γ-point phonons, permittivity and Born charges with their ground state (16 atoms, 60 k-points, 180-point k-mesh for the density and further k-points of its own for the field's response): 4.5 min on 16 vCPUs (AMD EPYC).", "pydefect, finite-size charge corrections, 22 runs: 2 to 6 s each on 4 vCPUs (AMD EPYC), summing to 70 s.", "Its runs, timed or not, include those on the perfect crystal, and any on an element, but not those behind its hull of competing phases."]}}